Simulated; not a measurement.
{"formula": "LaVB4", "space_group": "P6/mmm", "property": "plasma frequency and Fermi velocity", "method": {"name": "r²SCAN", "program": "The DFT code and BoltzTraP2 26.3.1", "known_error": "In our tests on 28 metals, its plasma frequencies missed the measured ones by 13% in the median and were mostly too high, most of all in the magnets Fe and FeSn, at 1.7 and 2.6 times the measured."}, "notes": ["BoltzTraP2 interpolated the bands from 1521 irreducible k-points. The sums over the Fermi surface are at 300 K, without spin–orbit coupling. The plasma frequency is Drude's, unscreened. All electrons are taken to have one mean free path λ, which isn't calculated. Correlations that make electrons heavier are left out."], "values": {"plasma_frequency_eV": 3.99, "rms_fermi_velocity_1e5_m_per_s": 5.59, "resistivity_times_mean_free_path_1e-16_ohm_m2": 18.6, "lowest_plasma_frequency_eV": 2.63, "highest_plasma_frequency_eV": 4.52, "resistivity_times_mean_free_path_along_best_axis_1e-16_ohm_m2": 14.8, "resistivity_times_mean_free_path_along_worst_axis_1e-16_ohm_m2": 38.1}, "structure": {"cell": {"a": 3.08, "c": 7.611}, "sites": [["La", "1a", 0, 0, 0], ["V", "1b", 0, 0, 0.5], ["B", "4h", "1/3", "2/3", 0.3024]], "relaxed_in": "r²SCAN", "starting_structure": "a calculated one from the Open Quantum Materials Database"}, "ground_state": {"method": "r²SCAN", "program": "dft", "energy_above_hull_meV_per_atom": 149, "magnetic_order": "none"}, "notes_on_the_results": {"notes": ["The plasma frequency is 4.52 eV in the ab plane and 2.63 along c, with a root mean square of 3.99. On their own k-mesh, these sums have 0.20 states per eV and atom at the Fermi level.", "The resistivity times λ is 14.8 × 10⁻¹⁶ Ω m² in the ab plane and 38.1 along c, with a harmonic mean of 18.6.", "The remaining notes are on the crystal's structure and ground state.", "Another structure of this formula, one built by analogy with a form of GdVB₄, in space group Pbam, lies 22 meV per atom below the crystal."]}, "run_times": {"this_property": ["r²SCAN single point with band energies, 5 runs (6 atoms, 845 k-points): from 7 s to 13 s (both of those: bands at 320 k-points) on 4 vCPUs (Intel Xeon), summing to 47 s.", "r²SCAN single point with band energies, 2 runs (6 atoms, 845 k-points): 5 s (bands at 637 k-points) and 7 s (bands at 1,521 k-points) on 16 vCPUs (Intel Xeon).", "BoltzTraP2, band interpolation and Boltzmann transport, 4 runs (6 atoms, 4 bands): from 6 s (108 irreducible k-points) to 27 s (1,521 irreducible k-points) on 4 vCPUs (AMD EPYC), summing to 47 s.", "Together these used 9.5 vCPU-minutes."]}}